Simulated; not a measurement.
{"formula": "Mg2TeS", "space_group": "P3m1", "property": "self-trapping of a carrier as a small polaron", "of": {"carrier": "electron"}, "method": {"name": "r²SCAN+rVV10 supercell at one k-point, searched from several distortions in PBEsol, with the carrier's self-interaction avoided by taking its energy from an orbital of the distorted, neutral cell and its forces from a run with a twentieth of it", "program": "VASP 6.6.1, with our DFT code for the permittivities", "known_error": "In 34 cases in oxides and halides, of which only three were free holes, it agreed with measurement on whether a carrier traps itself."}, "notes": ["A starting distortion around a single atom was calculated for Mg, and for no other element.", "The values leave out spin–orbit coupling.", "The remaining notes are on the crystal's structure and ground state.", "The gap in r²SCAN+rVV10 is typically 20 to 30% too narrow, by our tests.", "With spin–orbit coupling a gap in r²SCAN+rVV10 is usually too narrow, so it needn't be nearer the real one than the gap without."], "caution": "The crystal's structure or ground state is in some doubt; see the notes after the results.", "values": {"trapping_energy_eV": 0.0}, "structure": {"cell": {"a": 4.275, "c": 6.96}, "sites": [["Mg", "1a", 0, 0, 0], ["Mg", "1b", "1/3", "2/3", 0.4371], ["Te", "1a", 0, 0, 0.5984], ["S", "1b", "1/3", "2/3", 0.0867]], "relaxed_in": "r²SCAN+rVV10", "starting_structure": "a calculated one from the Open Quantum Materials Database"}, "ground_state": {"method": "r²SCAN+rVV10", "program": "our DFT code", "energy_above_hull_meV_per_atom": 91, "magnetic_order": "none"}, "notes_on_the_results": {"notes": ["The supercell has 48 atoms, and its images lie 11.0 Å apart. In that cell, at one mean-value k-point, away from Γ, VASP relaxed three starting distortions with PBEsol, in which none bound the electron, and then the likeliest of them with r²SCAN+rVV10. In r²SCAN+rVV10, at that k-point, the undistorted cell's lowest empty orbital is 48% on S, 39% on Mg and 13% on Te, counting only what lies within spheres about the atoms, which would miss much of it if it is s-like.", "No self-trapped electron was found. From the likeliest starting structure it spread too far to count as localised in both functionals, even when the forces that it exerts on the atoms were artificially increased. So the trapping energy is given as 0. A large polaron, wider than the cell, isn't ruled out.", "The remaining notes are on the crystal's structure and ground state.", "Another structure of this formula, one from Alexandria in space group I-42d, lies 35 meV per atom below the crystal."]}, "run_times": {"this_property": ["Our DFT code, r²SCAN single point, 2 runs (4 atoms): 9 s (108 k-points) and 10 s (450 k-points) on 4 vCPUs (AMD EPYC).", "Our DFT code, r²SCAN single point with band energies, 2 runs (4 atoms, 108 k-points): 6 s (bands at 3 k-points) and 11 s (bands at 69 k-points) on 4 vCPUs (AMD EPYC).", "Our DFT code, r²SCAN DFPT Γ-point phonons, permittivity and Born charges with their ground state (4 atoms, 196 k-points, further k-points of its own for the field's response): 49 s on 4 vCPUs (Intel Xeon)."]}}